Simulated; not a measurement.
{"formula": "La2YMg6", "space_group": "P6/mmm", "property": "surface energy and work function", "of": {"face": "(0 0 0 1)", "termination": "half a plane of La2Y, with 6 Mg at 1.69 Å beneath it as cut"}, "method": {"name": "r²SCAN on a slab", "program": "dft", "known_error": "In our r²SCAN tests, work functions were 0.2 eV too low on average and up to 0.7 (37 faces of 16 crystals), and five elements' mean surface energies within 21% of measurement; compounds' are untested."}, "notes": ["The surface stress is rough: in our test on one face of a metal, it went from 0.8 to 1.9 N/m with the mesh and the thickness.", "The cut leaves half of one plane on each side, and a face that ends in a whole plane can have very different values.", "The slab is bare and stoichiometric. A learned potential (PET-OMat) chose its cut and starting positions, from which r²SCAN relaxed it. A reconstruction may have been missed, and no other thickness was tried."], "structure": {"cell": {"a": 9.245, "c": 3.375}, "sites": [["La", "2c", "1/3", "2/3", 0], ["Y", "1a", 0, 0, 0], ["Mg", "6k", 0.3276, 0, 0.5]], "relaxed_in": "r²SCAN", "starting_structure": "a calculated one from the Alexandria database", "slab": {"atoms": 72, "thickness_A": 13.5, "surface_cell": {"a": 9.24, "b": 16.01, "gamma": 90.0}}}, "values": {"surface_energy_J_per_m2": 0.88, "work_function_eV": 2.8, "tensile_surface_stress_averaged_over_directions_N_per_m": 0.6, "outer_atoms_move_out_from_slab_middle_A": {"La": -0.1, "Y": -0.22}}, "ground_state": {"method": "r²SCAN", "program": "dft", "energy_above_hull_meV_per_atom": 41, "magnetic_order": "none"}, "notes_on_the_results": {"notes": ["The cut breaks 16.2 La–Mg (3.54 Å), 8.1 Mg–Mg (3.37 Å), 8.1 Y–Mg (3.47 Å), 2.7 La–La (3.37 Å) and 1.4 Y–Y (3.37 Å) bonds per nm², for the two new faces together.", "Another cut of this face gives 0.91 J/m², as the mean of its two sides."]}, "run_times": {"this_property": ["The learned potential PET-OMat, first guess at the structure, which DFT may not use (9 atoms): 8 s on 4 vCPUs (AMD EPYC).", "The learned potential PET-OMat, screening and relaxations of candidate slabs, 4 runs (at most 112 atoms): from 32 s (1 face) to 3.4 min (10 faces) on 16 vCPUs, summing to 6.1 min.", "r²SCAN relaxation in a fixed cell, 5 runs (cell with vacuum): from 19 s (18 atoms, 44 k-points, 3 steps) to 4.6 min (72 atoms, 12 k-points, 6 steps) on 16 vCPUs, summing to 6.6 min.", "r²SCAN single point, 6 runs: from 32 s (27 atoms, 68 k-points, cell with vacuum) to 3.4 min (72 atoms, 24 k-points, cell with vacuum) on 16 vCPUs, summing to 9.4 min.", "r²SCAN single point, 3 runs (9 atoms): from 30 s (720 k-points) to 96 s (1,020 k-points) on 4 vCPUs (Intel Xeon), summing to 3.4 min.", "Together these used 6.2 vCPU-hours.", "These runs were for 5 cuts of its faces together."]}}